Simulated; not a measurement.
{"formula": "Sr4Bi2O9", "space_group": "P2_1/c", "property": "refractive index and optical absorption", "method": {"name": "r²SCAN by independent particles, moved to HSE06's gap, without excitons, local fields, phonons or spin–orbit coupling", "program": "dft", "known_error": "In our tests on 54 crystals with direct gaps over 1.2 eV, it missed the refractive index measured below the gap by 3% on average, while Abbe numbers were about a quarter too high, and absorption near the edge was often only half the measured."}, "notes": ["If p, d or f levels of Bi form a band edge, spin–orbit coupling mixes them, which can brighten a weak or forbidden transition, though not one that parity forbids.", "The onsets share the error of HSE06's gap. In our tests on 150 semiconductors to which it gave 1 to 4 eV, HSE06 missed the measured gap by 0.3 eV on average, and was up to about 1 eV too narrow in ionic ones.", "The remaining notes are on the crystal's structure and ground state.", "The gap in r²SCAN is typically 20 to 30% too narrow, by our tests."], "structure": {"cell": {"a": 8.45, "b": 6.124, "c": 19.716, "beta": 114.96}, "sites": [["Sr", "4e", 0.0718, 0.0525, 0.8293], ["Sr", "4e", 0.1592, 0.001, 0.6673], ["Sr", "4e", 0.2499, 0.5528, 0.0097], ["Sr", "4e", 0.4177, 0.0477, 0.1667], ["Bi", "2a", 0, 0, 0], ["Bi", "2b", 0.5, 0, 0], ["Bi", "4e", 0.3303, 0.5069, 0.8376], ["O", "4e", 0.0912, 0.2107, 0.5548], ["O", "4e", 0.143, 0.6637, 0.5986], ["O", "4e", 0.1518, 0.0513, 0.3792], ["O", "4e", 0.194, 0.1896, 0.2462], ["O", "4e", 0.2166, 0.7133, 0.2788], ["O", "4e", 0.2256, 0.5388, 0.4666], ["O", "4e", 0.4623, 0.0336, 0.6907], ["O", "4e", 0.4697, 0.2046, 0.9065], ["O", "4e", 0.4967, 0.7176, 0.9353]], "relaxed_in": "r²SCAN", "starting_structure": "a guess, made by putting other elements into another crystal's structure, and relaxing or resizing it with learned potentials"}, "values": {"refractive_index_at_long_wavelengths": 2.07, "electronic_permittivity": 4.27, "refractive_index_at_589_nm": 2.2, "refractive_index_at_589_nm_by_polarisation": {"along b": 2.18, "at 39° from c": 2.19, "at 14° from a": 2.22}, "birefringence_at_long_wavelengths": 0.015, "birefringence_at_589_nm": 0.032, "abbe_number": null, "onset_of_direct_absorption_at_1_per_μm_eV": 2.58, "onset_above_band_gap_eV": 0.22, "onset_of_direct_absorption_at_10_per_μm_eV": 3.03, "direct_absorption_at_589_nm_per_μm": 0, "efficiency_of_an_ideal_solar_cell_0.5_μm_thick_by_direct_absorption_percent": 10.7}, "ground_state": {"method": "r²SCAN", "program": "dft", "energy_above_hull_meV_per_atom": 0, "magnetic_order": "none"}, "notes_on_the_results": {"notes": ["Every transition is moved up by 0.86 eV, which makes the least direct gap 2.36 eV, as in HSE06. That is also its band gap.", "The transition across r²SCAN's least direct gap, at Γ, is forbidden or nearly so: its Kane energy 2|p|²/m is under 0.01 eV. The first transition at that point whose mean Kane energy is 1 eV or more lies 1.95 eV higher.", "The polarisations' onsets lie close together: their spread, from where one reaches 1 per μm to where all do, is 0.04 eV.", "Up to 9 eV, the mean ε₂, smoothed, has peaks of 2.9 at 4.6 eV, 3.8 at 7.2 eV and 4.8 at 8.3 eV.", "The mean index rises by 0.1994 from 656 to 486 nm, for an Abbe number of 6.0, which doesn't count, since the crystal absorbs at or near those wavelengths.", "Sunlight (AM1.5G) offers 8.0 mA/cm² above the band gap of 2.36 eV, of which a film 500 nm thick on a mirror, with no reflection at its front, absorbs 5.6. With only the radiative loss of a perfect absorber with that gap, a film's efficiency would be 10.7%."]}, "run_times": {"this_property": ["HSE06 single point with band energies (60 atoms, 8 k-points, bands at 6 k-points): 1.8 min on 32 vCPUs (AMD EPYC).", "r²SCAN single point with independent-particle optics, 2 runs (60 atoms, 24 k-points): 64 s (1 k-point for the optics, 158 empty bands) and 22 min (271 empty bands) on 16 vCPUs (AMD EPYC).", "Together these used 7.2 vCPU-hours."]}}